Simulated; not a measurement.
{"property": "capture of carriers at a defect's level", "host": "β-Ga₂O₃", "formula": "Ga2O3", "space_group": "C2/m", "defect": "N on a site of O next to a vacancy of Ga", "symbol": "N_O–v_Ga", "level": "(-1/-2)", "lies_on": "site 1 of Ga's 2 kinds (4 O at a mean 1.84 Å in the crystal) and site 3 of O's 3 kinds (3 Ga at a mean 1.87 Å in the crystal)", "method": "Every value is calculated by DFT, and not measured, in our plane-wave PAW DFT code. Each is under its method's name: the screened hybrid HSE06; DD-r²SCAN, which is r²SCAN with a share of 1/ε∞ = 0.265 of unscreened exact exchange; the middle-range hybrid HISS; or plain r²SCAN, whose gap is too narrow. The cell has 170 sites, on r²SCAN's lattice, with one mean-value k-point and smooth cutoffs centred on 510 eV (HSE06 and HISS) and 540 eV (DD-r²SCAN and r²SCAN). Each charge's start came from a search of many sites, shapes and spins in r²SCAN and HSE06, on an earlier build. HSE06 relaxed those starts. To find two states that a downhill path joins, one charge's structure is then given the other charge and relaxed. Each method relaxed both states at those spins, and followed each along the line through the minima, with closed shells kept unpolarised. Lower electronic states were searched for at both minima's structures, and not at the other points. The points take a looser SCF tolerance than the default, which moved a test's energy by under 0.2 meV. Where the carrier leaves its orbital on the defect, the difference of the two curves is extended as a straight line. Levels have Kumagai and Oba's correction (Phys. Rev. B 89, 195205), and count from that method's own band edges. The ions beyond the cell are added, as a second vibration that a point charge displaces, to the relaxation energies, Huang–Rhys factors, light, barriers and cross-sections. Cross-sections follow Alkauskas, Yan and Van de Walle (Phys. Rev. B 90, 075202), on each method's anharmonic curves. All take HSE06's electron–phonon coupling with the bands within 26 meV of the edge, uncorrected for the cell's charge, and a point charge's Sommerfeld factor at HSE06's harmonic mean mass. That analysis is by our own code. There is no spin–orbit coupling, dispersion term, vibrational entropy or narrowing of the gap by vibrations.", "lab_check": {"result": "This kind missed most of the marks that were set before it was compared with measurements. Only its levels passed. The figures are HSE06's, mostly for Si, Ge and GaN, and no gate oxide or silicon nitride was checked.", "levels": "Passed in HSE06 and DD-r²SCAN, and missed in the other two. 55 of 57 were found, and missed by 0.13 eV on average (10% of the gap), and by up to 0.67. DD-r²SCAN's missed by 0.13, HISS's by 0.18 and r²SCAN's by 0.28. Differences within a host missed by 0.14 eV, which is 90% of their mean size, though those over 0.2 eV had the right sign in 93% of pairs. The only three in oxides (Ga₂O₃ and ZnO) were all about 0.4 eV too shallow (34 to 71% of their depth). HSE06's gaps of GaN and AlN are 8% too narrow, and the other hybrids' 5 to 16% too wide. Oxides' gaps may be further off.", "relaxation_energies": "Missed. 20 were too large by 0.17 eV on average (53% of the measured mean), as an offset and not a factor, and the other hybrids' were larger still. In GaN about 0.07 eV of that comes from how the measured ones are defined. Changes within a host were good to 28%, and those over 0.1 eV had the right sign in 96% of pairs. Ten phonon energies were 37% too low, largely as they leave out the ions beyond the cell.", "light": "Missed. All 16 energies were too low, by 0.45 eV on average (17%; DD-r²SCAN's missed by 12% and HISS's by 11%) and by up to 1.3 in ZnO, though changes over 0.2 eV within a host all had the right sign. Ten widths in GaN were within 11% on average, but their order was unreliable.", "cross_sections": "Missed badly. 30 of 44 got a value. The 16 that release under three times their relaxation energy were off by a median factor of 10, and by up to 10⁵. The other 14 were off by a median factor of about 6,000, and by up to 10¹⁰ or more, nearly all too low, as were all 7 at attractive centres.", "barriers": "Missed. The cross-sections' own had a value for only 11, which missed by 0.02 eV on average, or as much as their size. Of the 16 classical barriers on the curves, 8 were under 0.1 eV, and the rest were 0.12 to 2.3 eV. So a high barrier or a small cross-section here doesn't show that the real capture is slow."}, "known_error": "A random sample, of 69 levels of 25 defects, was repeated in HSE06 in a cell about twice as large, at one k-point. In gaps over 2 eV the levels moved by 0.3% of the gap on average, the relaxation energies by 1.5% of their mean and the barriers by 5% of theirs. In narrower gaps those were 1.3%, 7% and 27%, the last mostly in a few cases. Cross-sections typically moved under twofold, but at worst by over 10⁵ (in Ge). By the later, fuller set of those repeats, about one in nine distances between the minima, and one in seven Huang–Rhys factors, moved by 10% or more. Searching 26 crossings in all coordinates changed their barriers by about 20% of their mean, and lowered 5 by over 0.1 eV. In a small cell, VASP's HSE06 repeated 172 sums of the two relaxation energies to 0.3% of their mean in the wider gaps, and to 0.5% in the narrower. In one more it ended in another electronic state, and was 55% higher. A barrier that rests on an extended curve is rough. Searching 61 defects again, with three times the random moves, found a lower state at 7 of their 183 stable charges (4%).", "definitions": "Q is the mass-weighted distance along the straight line from the higher charge's minimum (x = 0) to the lower's (x = 1). A charge's relaxation energy is its energy at the other's structure above its own minimum. Its phonon energy is from the cell's curvature along Q about that minimum, and its Huang–Rhys factor counts the phonons in its relaxation. A barrier on the curves is the least classical energy at which the two states meet, with the carrier at its band's edge. Tunnelling or a crossing off the line can make a real activation energy far lower, and a repulsive centre's field adds to it. Marcus's is (released − λ)²/4λ, for the mean relaxation energy λ, where the two are within twofold. A capture is inverted if it releases more than the final charge's relaxation energy. Light's energies are vertical ones, between the level and that band's edge. They're given where they lie in the gap and both charges keep the carrier on the defect, and don't show that it glows. A width is at half height, for a Gaussian. It takes one vibration along the line for all those in the cell, and so is narrower than they would give wherever soft and stiff ones both take part. A cross-section is for direct capture by many phonons alone, into one final structure, and is the coefficient over √(3kT/m), with the density-of-states mass. It leaves out capture through excited or hydrogen-like states, other vibrations, Auger capture and light, so a real one can be far larger. The carrier is taken to be in its band, though many oxides trap holes by themselves. A host's atom between the sites, with an empty site beside it, has sometimes just swung aside by about 1 Å, with its bonds whole. A small v is a vacancy.", "notes_with_values_in_HSE06_unless_they_name_another_method": ["In this host HSE06 traps a hole with no defect, about 0.24 eV from its band's edge. So a defect binds one only by as much as its level is deeper than that.", "Some of these results are doubtful; see the notes after them."], "band_gap_eV": {"HSE06": 4.21, "DD-r²SCAN": 5.54, "HISS": 5.39, "r²SCAN": 3.02}, "level_above_valence_band_eV": {"HSE06": 3.88, "DD-r²SCAN": 4.7, "HISS": 4.63, "r²SCAN": 2.96}, "distance_between_the_minima_u½Å": {"HSE06": 4.9, "DD-r²SCAN": 5.12, "HISS": 5.22, "r²SCAN": 4.74}, "longest_move_of_an_atom_Å": {"HSE06": 0.49, "DD-r²SCAN": 0.53, "HISS": 0.53, "r²SCAN": 0.49}, "part_of_each_relaxation_energy_from_ions_beyond_the_cell_eV": 0.3, "states": [{"charge": -1, "net_spin_μB": 1, "structure_in_HSE06": "One Ga lies between the sites, with 5 O at 1.92 to 2.01 Å and 1 N at 2.12 Å. One N lies 0.90 Å from a 3-fold site of O, with 1 O at 1.33 Å and 2 Ga at 1.93 to 2.12 Å. A 4-fold site of Ga is empty, 1.67 Å from the Ga and 1.14 Å from the N. A 4-fold site of Ga is empty, 1.97 Å from the Ga and 3.85 Å from the N. The two empty sites are 3.62 Å apart. Those two atoms are 2.12 Å apart. Of the host's other atoms, these have drawn apart: Ga–O from 2.01 to 2.68 Å.", "relaxation_energy_eV": {"HSE06": 1.75, "DD-r²SCAN": 1.92, "HISS": 1.98, "r²SCAN": 1.6}, "phonon_energy_meV": {"HSE06": 25, "DD-r²SCAN": 25, "HISS": 25, "r²SCAN": 25}, "Huang_Rhys_factor": {"HSE06": 62.0, "DD-r²SCAN": 68.0, "HISS": 71.0, "r²SCAN": 56.0}}, {"charge": -2, "net_spin_μB": 0, "structure_in_HSE06": "One Ga lies between the sites, with 5 O at 1.93 to 2.04 Å and 1 N at 2.07 Å. One N lies 0.46 Å from a 3-fold site of O, with 1 O at 1.49 Å and 3 Ga at 1.87 to 2.13 Å. One O lies between the sites, with 1 N at 1.49 Å, 1 Ga at 1.95 Å and 1 O at 2.51 Å. A 4-fold site of Ga is empty, 1.66 Å from the Ga, 1.46 Å from the N and 1.38 Å from the O. A 4-fold site of O is empty, 3.53 Å from the Ga, 2.51 Å from the N and 1.08 Å from the O. A 4-fold site of Ga is empty, 1.97 Å from the Ga, 3.68 Å from the N and 4.78 Å from the O.", "relaxation_energy_eV": {"HSE06": 1.59, "DD-r²SCAN": 1.66, "HISS": 1.7, "r²SCAN": 1.39}, "phonon_energy_meV": {"HSE06": 29, "DD-r²SCAN": 29, "HISS": 30, "r²SCAN": 28}, "Huang_Rhys_factor": {"HSE06": 48.0, "DD-r²SCAN": 50.0, "HISS": 51.0, "r²SCAN": 42.0}}], "electron_capture": {"reaction": "N_O–v_Ga(-1) + e⁻ → N_O–v_Ga(-2)", "centre": "repulsive", "energy_released_eV": {"HSE06": 0.33, "DD-r²SCAN": 0.84, "HISS": 0.76, "r²SCAN": 0.06}, "Marcus's_barrier_eV": {"HSE06": 0.27, "DD-r²SCAN": 0.12, "HISS": 0.16, "r²SCAN": 0.34}, "absorbed_light_that_frees_the_carrier_eV": {"HSE06": 2.08, "DD-r²SCAN": 2.76, "HISS": 2.75, "r²SCAN": 1.66}, "direct_multiphonon_cross_section_at_300_K_cm²": {"HSE06": 7.7e-22, "DD-r²SCAN": 8.3e-19, "HISS": 2e-19, "r²SCAN": 1.6e-23}, "its_range_among_the_hybrids_in_decades": 3.0, "in_HSE06": {"coupling_eV_per_u½Å": 0.013, "coupling_taken_at": "N_O–v_Ga(-2)", "Sommerfeld_factor_at_300_K": 0.029, "coefficient_at_300_K_cm³_per_s": 1.7e-14, "cross_section_cm²": {"150 K": "under 1e-24", "450 K": 3.1e-20}, "its_activation_energy_near_300_K_eV": 0.28}}, "hole_capture": {"reaction": "N_O–v_Ga(-2) + h⁺ → N_O–v_Ga(-1)", "centre": "attractive", "energy_released_eV": {"HSE06": 3.88, "DD-r²SCAN": 4.7, "HISS": 4.63, "r²SCAN": 2.96}, "barrier_rests_on_an_extended_curve_in": "r²SCAN", "barrier_on_the_curves_eV": {"DD-r²SCAN": "not found, as too few points count", "HISS": "not found, as too few points count"}, "Marcus's_barrier_eV": {"HSE06": 0.73, "DD-r²SCAN": 1.19, "HISS": 1.06, "r²SCAN": 0.36}, "emitted_light_eV": {"HSE06": 2.13, "DD-r²SCAN": 2.78, "HISS": 2.64, "r²SCAN": 1.36}, "its_width_at_0_K_eV": {"HSE06": 0.51, "DD-r²SCAN": 0.53, "HISS": 0.53, "r²SCAN": 0.48}, "doubts_on_the_cross_section": "An attractive centre often captures much faster through its hydrogen-like states.", "direct_multiphonon_cross_section_at_300_K_cm²": {"HSE06": 7.4e-24, "r²SCAN": 8e-18}, "in_HSE06": {"coupling_eV_per_u½Å": 0.016, "coupling_taken_at": "N_O–v_Ga(-1)", "Sommerfeld_factor_at_300_K": 56.0, "coefficient_at_300_K_cm³_per_s": 4.5e-17, "cross_section_cm²": {"150 K": 1e-24, "450 K": 8.6e-23}, "its_activation_energy_near_300_K_eV": 0.13}}, "agreement_between_methods": {"the_level_lies": {"in the gap's upper half": "HSE06, DD-r²SCAN, HISS and r²SCAN"}, "the_lower_barrier_on_the_curves_is": {"the electron's": "HSE06 and r²SCAN"}, "the_electron's_capture_is": {"not inverted": "HSE06, DD-r²SCAN, HISS and r²SCAN"}, "the_hole's_capture_is": {"inverted": "HSE06, DD-r²SCAN, HISS and r²SCAN"}, "range_of_λ_among_the_hybrids_as_percent_of_its_mean": 10}, "atoms_in_HSE06": {"orbital_that_takes_the_carrier": "By Löwdin's projections at x = 0.4 and one k-point, which can make like atoms differ, it has 51% on N1 (mostly p), 25% on O1 (mostly p) and 6% on Ga4 (mostly p), and 1% on the half of the atoms that is furthest from the defect.", "bonds_and_near_distances_that_change_most_Å_from_-1_to_-2": ["Ga4–N1 2.969 → 2.132", "O6–N1 2.623 → 2.883", "Ga4–O10 1.895 → 2.117", "N1–O1 1.329 → 1.487", "Ga3–O1 2.053 → 1.950", "O3–O1 2.869 → 2.770", "O6–O1 3.042 → 3.123", "O8–Ga4 1.908 → 1.984", "Ga3–O9 2.025 → 2.089"], "shortest_distances_between_a_vacancy's_neighbours_Å": ["N–O 1.33 → 1.49 (2.96 in the perfect crystal)", "O–N 2.62 → 2.88 (2.95 in the perfect crystal)", "O–N 2.75 → 2.82 (3.04 in the perfect crystal)", "O–O 2.87 → 2.77 (2.96 in the perfect crystal)", "O–O 2.79 → 2.86 (2.95 in the perfect crystal)", "O–O 2.93 → 2.93 (2.95 in the perfect crystal)"], "columns": "atom | place at x = 0, in Å from the defect's middle | move to x = 1, in Å | moments at x = 0 and 1, in μB | Bader charges likewise", "nearest_atoms": ["Ga1 | 0.18 -0.34 -0.33 | 0.02 0.05 0.02 | 0.01 0.00 | 2.00 1.99", "N1 | -0.85 0.82 1.11 | 0.45 0.17 0.09 | 0.58 0.00 | -0.50 -0.96", "O1 | -1.80 0.26 1.84 | 0.32 0.06 0.11 | 0.26 0.00 | -0.78 -0.89", "O3 | 0.03 -1.78 1.00 | 0.01 0.00 -0.01 | 0.00 0.00 | -1.33 -1.33", "O4 | 0.50 1.22 -1.55 | 0.05 -0.02 -0.09 | 0.00 0.00 | -1.34 -1.34", "O5 | 1.97 -0.19 0.35 | 0.05 -0.03 0.00 | 0.00 0.00 | -1.31 -1.33", "Ga2 | -1.20 2.68 0.73 | 0.10 -0.02 -0.02 | 0.03 0.00 | 1.88 1.88", "O6 | -1.58 -0.32 -1.14 | 0.02 0.02 0.03 | 0.02 0.00 | -1.33 -1.34", "O7 | 3.17 -0.22 -2.98 | 0.00 0.00 -0.01 | 0.00 0.00 | -1.31 -1.31", "Ga3 | -2.49 1.35 3.44 | 0.13 -0.02 -0.07 | 0.01 0.00 | 2.04 2.02", "Ga4 | 2.07 1.25 1.49 | -0.37 -0.05 0.06 | 0.02 0.00 | 1.98 1.95", "O8 | 2.13 2.71 0.27 | -0.05 -0.02 0.02 | 0.00 0.00 | -1.34 -1.34", "O9 | -4.40 1.22 2.77 | 0.05 -0.02 -0.02 | 0.00 0.00 | -1.34 -1.34", "O10 | 3.86 1.29 2.10 | -0.13 -0.01 0.02 | 0.00 0.00 | -1.36 -1.35"]}, "curves_in_HSE06": {"columns": "x | Q in u½Å | the cell's energy in eV above its own minimum, of N_O–v_Ga(-1) | of N_O–v_Ga(-2). Brackets mark a point that the curve leaves out, as one charge's electrons are changing their state there or before it, and a dash one that wasn't obtained.", "points": ["-1.09 | -5.36 | 2.622 | –", "-0.83 | -4.04 | 1.420 | (3.522)", "-0.56 | -2.74 | 0.620 | (2.655)", "-0.29 | -1.43 | 0.159 | (1.952)", "0.00 | 0.00 | 0.000 | 1.290", "0.20 | 0.98 | 0.067 | 0.882", "0.40 | 1.96 | 0.258 | 0.539", "0.60 | 2.94 | 0.556 | 0.268", "0.80 | 3.92 | 0.951 | 0.078", "1.00 | 4.90 | 1.450 | 0.000", "1.28 | 6.28 | 2.435 | 0.256", "1.41 | 6.91 | 3.106 | 0.653", "1.55 | 7.62 | (4.160) | 1.475", "1.68 | 8.22 | – | 2.688"]}, "host_crystal": {"primitive_cell_Å": ["0.0000 3.0398 0.0000", "-1.3888 0.0000 5.6410", "6.1283 -1.5199 0.0022"], "supercell_matrix": [[-2, -2, -1], [-4, 1, 0], [1, -1, -2]], "nearest_image_Å": 12.6, "means_over_directions_in_r²SCAN": {"optical_permittivity": 3.78, "static_permittivity": 11.0, "mean_longitudinal_optical_phonon_meV": 80}, "masses_of_one_band_and_valley_in_HSE06": {"electron": {"density_of_states": 0.27, "harmonic_mean": 0.27}, "hole": {"density_of_states": 3.7, "harmonic_mean": 3.6}}}, "notes_on_the_results": {"notes_with_values_in_HSE06_unless_they_name_another_method": ["N_O–v_Ga(-1) is never the lowest charge (a negative U), by at least 0.28 eV: +1 and -3 are equal at 3.00 eV from the valence band's edge.", "This N_O–v_Ga(-2) lies 1.13 eV above the lowest that was found at that charge, and so is metastable. The level between the two charges' lowest states is at 2.75 eV from the valence band's edge.", "N_O–v_Ga(-2) is never the lowest charge (a negative U), by at least 0.03 eV: +1 and -3 are equal at 3.00 eV from the valence band's edge.", "At the other charge's structure N_O–v_Ga(-2) has a lower electronic state than the one whose values are given: by 0.07 eV in r²SCAN (net spin 0 μB)."]}, "run_times": ["HSE06 relaxation and search for lower electronic states in our DFT code, 4 runs (169 atoms): 20 to 41 s each on one H100.", "HSE06 in our DFT code: both charges' relaxations, the points of both curves, and the searches for lower electronic states (169 atoms): 211 s on one H100.", "HSE06 relaxation of the perfect supercell, and band edges in the primitive cell, in our DFT code (170 atoms): 19 s on one H200.", "HSE06 electron–phonon couplings with the band edges in our DFT code (169 atoms): 154 s on one H100.", "DD-r²SCAN in our DFT code: both charges' relaxations, the points of both curves, and the searches for lower electronic states (169 atoms): 299 s on one H100.", "DD-r²SCAN relaxation of the perfect supercell, and band edges in the primitive cell, in our DFT code (170 atoms): 17 s on one H200.", "HISS in our DFT code: both charges' relaxations, the points of both curves, and the searches for lower electronic states (169 atoms): 290 s on one H100.", "HISS relaxation of the perfect supercell, and band edges in the primitive cell, in our DFT code (170 atoms): 51 s on one H200.", "r²SCAN in our DFT code: both charges' relaxations, the points of both curves, and the searches for lower electronic states (169 atoms): 1,017 s on 32 vCPUs (AMD EPYC 9755).", "r²SCAN relaxation of the perfect supercell, and band edges in the primitive cell, in our DFT code (170 atoms): 20 s on 32 vCPUs (AMD EPYC)."]}